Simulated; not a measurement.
{"formula": "YSc2Sb", "space_group": "Cmcm", "property": "Mössbauer parameters", "of": {"nucleus": "121Sb"}, "method": {"name": "r²SCAN+rVV10", "program": "dft", "known_error": "In our tests its isomer shifts missed 16 measured ones by 0.5 mm/s on average, and its quadrupole couplings missed 83 measured ones of various elements, three of them Sb's, by 10% in the median."}, "notes": ["The parameters are for atoms at rest. Velocities are for the γ ray of 37.13 keV. The coupling is eQVzz, for the ground level's tabulated quadrupole moment Q of −543 mb (Stone, IAEA, INDC(NDS)-0833, 2021).", "The hyperfine field rests on the calculated magnetic order, leaves out its orbital and dipolar parts, and isn't given as a value. At Sb in Pd₂MnSb it was 15% too large (Phys. Rev. C 13, OSTI 7362589).", "The isomer shift is against InSb, from the density at the nucleus by a straight line that is fitted to the measured shifts of 16 sites. In our tests that line put InSb itself at +0.47 mm/s, and not at zero. How well it ranks similar crystals hasn't been tested.", "Spin–orbit coupling is left out, which can move the gradients at and beside Sb. In our tests it moved some heavy elements' by next to nothing, and Bi's in Bi₂Se₃ by over half.", "The gradients are those of the magnetic state, whose order, uneven filling of the orbitals or slight distortion can give a site a gradient or an asymmetry that the structure's symmetry forbids.", "The remaining notes are on the crystal's structure and ground state.", "r²SCAN+rVV10 can give a metal moments that are too large, or that the real one lacks, and can choose the wrong order."], "structure": {"cell": {"a": 4.312, "b": 21.345, "c": 4.407}, "sites": [["Y", "4c", 0, 0.1934, 0.25], ["Sc", "4c", 0, 0.5577, 0.25], ["Sc", "4c", 0, 0.9445, 0.25], ["Sb", "4c", 0, 0.3406, 0.25]], "relaxed_in": "r²SCAN+rVV10", "starting_structure": "a calculated one from the Alexandria database"}, "values": {"sites": {"Sb": {"isomer_shift_mm_per_s": 1.99, "quadrupole_coupling_mm_per_s": -0.67, "Vzz_1e21_V_per_m2": 1.52, "asymmetry": 0.6, "Vzz_axis": "along b (towards a neighbouring Y)", "contact_hyperfine_field_T": null}}}, "ground_state": {"method": "r²SCAN+rVV10", "program": "dft", "energy_above_hull_meV_per_atom": 16, "magnetic_order": "antiferromagnetic"}, "notes_on_the_results": {"notes": ["At Sb the calculation gives a contact hyperfine field of size 3.6 T.", "By Löwdin's projections, Sb's valence shell holds 1.51 s and 4.03 p electrons, of which the p orbital along the axis of Vzz holds 1.35 electrons, and the two across it 1.34 each on average. These counts move charge from anions to cations, so they compare only between sites with like neighbours, and to about 0.03 electron. In our tests an imbalance of under 0.2 electron followed the gradient poorly. In a few test crystals an s electron was worth about −19 mm/s of shift, and a p electron +1."]}, "run_times": {"this_property": ["r²SCAN+rVV10 single point with electric field gradients, 2 runs (16 atoms, spin-polarised): 76 s (210 k-points) and 2.2 min (480 k-points) on 16 vCPUs (AMD EPYC).", "r²SCAN+rVV10 single point (16 atoms, 240 k-points, spin-polarised): 93 s on 16 vCPUs (AMD EPYC).", "Together these used 80 vCPU-minutes."]}}